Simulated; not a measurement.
{"formula": "CaYIrGe2", "space_group": "C2/m", "property": "Mössbauer parameters", "of": {"nucleus": "193Ir"}, "method": {"name": "r²SCAN", "program": "dft", "known_error": "These runs use's own PAW data, which differ from the ground state's."}, "notes": ["Spin–orbit coupling is left out, which can move the gradients at and beside Ir. In our tests it moved some heavy elements' by next to nothing, and Bi's in Bi₂Se₃ by over half.", "The line was fitted to shifts from −2.26 to +0.26 mm/s, so one outside that range may be further off."], "structure": {"cell": {"a": 10.611, "b": 4.318, "c": 10.388, "beta": 117.37}, "sites": [["Ca", "4i", 0.1882, 0, 0.1089], ["Y", "4i", 0.0077, 0, 0.329], ["Ir", "4i", 0.2697, 0, 0.6526], ["Ge", "4i", 0.3471, 0, 0.4427], ["Ge", "4i", 0.4904, 0, 0.1225]], "relaxed_in": "r²SCAN", "starting_structure": "a calculated one from the Open Quantum Materials Database"}, "values": {"sites": {"Ir": {"isomer_shift_mm_per_s": 0.36, "quadrupole_splitting_mm_per_s": 3.32, "Vzz_1e21_V_per_m2": 20.7, "asymmetry": 0.49, "Vzz_axis": "towards a neighbouring Ge"}}}, "ground_state": {"method": "r²SCAN", "program": "dft", "energy_above_hull_meV_per_atom": 18, "magnetic_order": "none"}, "notes_on_the_results": {"notes": ["The parameters are for atoms at rest. Velocities are for the γ ray of 73 keV. The splitting has the sign of eQVzz, for the ground level's tabulated quadrupole moment Q of +751 mb (Stone, IAEA, INDC(NDS)-0833, 2021).", "By Löwdin's projections in the DFT code, Ir's d orbitals hold 8.13 electrons, and dxy + dx²−y² − (dxz + dyz)/2 − dz² is −0.08, with z along the axis of Vzz. These counts move charge from anions to cations, so they compare only between sites with like neighbours, and to about 0.03 electron. A positive imbalance makes Vzz more positive, but uneven p orbitals, which aren't counted, often outweigh it.", "The isomer shift is against Ir metal, from the density at the nucleus by a straight line that is fitted to the measured shifts of 7 sites. So few sites make the known error itself unsure, and five of them are complex ions, which we calculated in salts of our own choice."]}, "run_times": {"this_property": ["r²SCAN single point with electric field gradients (10 atoms, 2,304 k-points): 57 s on 16 vCPUs (Intel Xeon).", "r²SCAN single point with electric field gradients on a coarser k-mesh as a check (10 atoms, 960 k-points): 1.7 min on 4 vCPUs (Intel Xeon).", "r²SCAN single point (10 atoms, 480 k-points): 18 s on 16 vCPUs (AMD EPYC).", "Together these used 27 vCPU-minutes."]}}